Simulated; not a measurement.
{"series": "recombinative desorption, as the cover of the other sites changes (reaction: H* + H* → H₂(g); crystal: Si; face: (001)-2×1; a guest atom: with one As atom as the first atom's partner in its dimer; at neighbouring atoms of two dimers in one row (Si–H and Si–H))", "what_changes": "the cover of the other sites", "about": "These values are gathered from the members' own records, and the series may have further members that aren't given here. A pair of members is compared in the methods that have both. The methods disagree on it if two put it in opposite orders, each by more than any stated margin, and it's otherwise too close to tell if one is within that margin. Signs are counted likewise. A percentage is null where the mean size is within the margin. Agreement between methods doesn't show that they're right.", "quantities": [{"quantity": "the barrier from the lowest earlier minimum on the surface to the saddle, in eV", "methods_and_checks": ["Plane-wave PAW DFT on slabs in the DFT code, with no zero-point terms. A learned potential proposed the structures, r²SCAN+rVV10 converged them, and any other method is a single point on those. This sort of step missed our check against measurements. Against 6 measured barriers to the desorption of H₂ from Si, Ge and diamond, and of HCl and HBr from Ge, with zero-point terms added and the lowest of our mechanisms for each, r²SCAN+rVV10 was off by 0.33 eV on average (15% of their mean size), and too high in 4. On the same structures the error was 0.34 eV (15%) in HSE06-D3(BJ), 0.43 eV (19%) in rev-vdW-DF2, 0.49 eV (21%) in RPBE. Of 8 differences over 0.3 eV between those cases, r²SCAN+rVV10 had the right sign in 8, and was off by 0.63 eV (39%) on average. Most of the references rest on desorption peaks with an assumed prefactor, and are uncertain by about 15%. The largest misses, on diamond, are each for one mechanism. RPBE has no dispersion term, so can put a state that dispersion binds, as it does a large adsorbed molecule, far too high. The methods' agreement is therefore also counted without it."], "members": [{"member": "H", "r²SCAN+rVV10": 2.35, "HSE06-D3(BJ)": 2.32, "rev-vdW-DF2": 2.09, "RPBE": 2.14}, {"member": "none", "note": "Its own record lists a doubt. In one of its states a bare dimer is flat, and the methods disagree on what that costs.", "r²SCAN+rVV10": 2.27, "HSE06-D3(BJ)": 2.23, "rev-vdW-DF2": 2.0, "RPBE": 2.05}], "agreement": {"margin": 0.03, "all methods but RPBE": {"on_each_member's_sign": {"agree": 2, "disagree": 0}, "on_each_pair's_order": {"agree": 1, "disagree": 0}}, "all methods": {"on_each_member's_sign": {"agree": 2, "disagree": 0}, "on_each_pair's_order": {"agree": 1, "disagree": 0}}, "HSE06-D3(BJ) against r²SCAN+rVV10": {"on_each_member's_sign": {"agree": 2, "disagree": 0}, "on_each_pair's_order": {"agree": 1, "disagree": 0}, "mean_difference": -0.035, "mean_absolute_difference_as_percent_of_the_mean_size": 1.5, "mean_absolute_difference_in_changes_between_members_as_percent_of_their_mean_size": 12.5}, "rev-vdW-DF2 against r²SCAN+rVV10": {"on_each_member's_sign": {"agree": 2, "disagree": 0}, "on_each_pair's_order": {"agree": 1, "disagree": 0}, "mean_difference": -0.265, "mean_absolute_difference_as_percent_of_the_mean_size": 11.5, "mean_absolute_difference_in_changes_between_members_as_percent_of_their_mean_size": 12.5}, "RPBE against r²SCAN+rVV10": {"on_each_member's_sign": {"agree": 2, "disagree": 0}, "on_each_pair's_order": {"agree": 1, "disagree": 0}, "mean_difference": -0.215, "mean_absolute_difference_as_percent_of_the_mean_size": 9.3, "mean_absolute_difference_in_changes_between_members_as_percent_of_their_mean_size": 12.5}}}, {"quantity": "the largest rise on the whole way from the reactants to the products, any desorption included, in eV", "methods_and_checks": ["Plane-wave PAW DFT on slabs in the DFT code, with no zero-point terms. A learned potential proposed the structures, r²SCAN+rVV10 converged them, and any other method is a single point on those. This sort of step missed our check against measurements. Against 6 measured barriers to the desorption of H₂ from Si, Ge and diamond, and of HCl and HBr from Ge, with zero-point terms added and the lowest of our mechanisms for each, r²SCAN+rVV10 was off by 0.33 eV on average (15% of their mean size), and too high in 4. On the same structures the error was 0.34 eV (15%) in HSE06-D3(BJ), 0.43 eV (19%) in rev-vdW-DF2, 0.49 eV (21%) in RPBE. Of 8 differences over 0.3 eV between those cases, r²SCAN+rVV10 had the right sign in 8, and was off by 0.63 eV (39%) on average. Most of the references rest on desorption peaks with an assumed prefactor, and are uncertain by about 15%. The largest misses, on diamond, are each for one mechanism. RPBE has no dispersion term, so can put a state that dispersion binds, as it does a large adsorbed molecule, far too high. The methods' agreement is therefore also counted without it."], "members": [{"member": "H", "r²SCAN+rVV10": 2.35, "HSE06-D3(BJ)": 2.35, "rev-vdW-DF2": 2.25, "RPBE": 2.14}, {"member": "none", "note": "Its own record lists a doubt. In one of its states a bare dimer is flat, and the methods disagree on what that costs.", "r²SCAN+rVV10": 2.27, "HSE06-D3(BJ)": 2.23, "rev-vdW-DF2": 2.0, "RPBE": 2.05}], "agreement": {"margin": 0.03, "all methods but RPBE": {"on_each_member's_sign": {"agree": 2, "disagree": 0}, "on_each_pair's_order": {"agree": 1, "disagree": 0}}, "all methods": {"on_each_member's_sign": {"agree": 2, "disagree": 0}, "on_each_pair's_order": {"agree": 1, "disagree": 0}}, "HSE06-D3(BJ) against r²SCAN+rVV10": {"on_each_member's_sign": {"agree": 2, "disagree": 0}, "on_each_pair's_order": {"agree": 1, "disagree": 0}, "mean_difference": -0.02, "mean_absolute_difference_as_percent_of_the_mean_size": 0.9, "mean_absolute_difference_in_changes_between_members_as_percent_of_their_mean_size": 50.0}, "rev-vdW-DF2 against r²SCAN+rVV10": {"on_each_member's_sign": {"agree": 2, "disagree": 0}, "on_each_pair's_order": {"agree": 1, "disagree": 0}, "mean_difference": -0.185, "mean_absolute_difference_as_percent_of_the_mean_size": 8.0, "mean_absolute_difference_in_changes_between_members_as_percent_of_their_mean_size": 212.5}, "RPBE against r²SCAN+rVV10": {"on_each_member's_sign": {"agree": 2, "disagree": 0}, "on_each_pair's_order": {"agree": 1, "disagree": 0}, "mean_difference": -0.215, "mean_absolute_difference_as_percent_of_the_mean_size": 9.3, "mean_absolute_difference_in_changes_between_members_as_percent_of_their_mean_size": 12.5}}}, {"quantity": "the reaction energy, in eV", "methods_and_checks": ["Plane-wave PAW DFT on slabs in the DFT code, with no zero-point terms. A learned potential proposed the structures, r²SCAN+rVV10 converged them, and any other method is a single point on those. This sort of step missed our check against measurements. Against 6 measured barriers to the desorption of H₂ from Si, Ge and diamond, and of HCl and HBr from Ge, with zero-point terms added and the lowest of our mechanisms for each, r²SCAN+rVV10 was off by 0.33 eV on average (15% of their mean size), and too high in 4. On the same structures the error was 0.34 eV (15%) in HSE06-D3(BJ), 0.43 eV (19%) in rev-vdW-DF2, 0.49 eV (21%) in RPBE. Of 8 differences over 0.3 eV between those cases, r²SCAN+rVV10 had the right sign in 8, and was off by 0.63 eV (39%) on average. Most of the references rest on desorption peaks with an assumed prefactor, and are uncertain by about 15%. The largest misses, on diamond, are each for one mechanism. RPBE has no dispersion term, so can put a state that dispersion binds, as it does a large adsorbed molecule, far too high. The methods' agreement is therefore also counted without it."], "members": [{"member": "H", "r²SCAN+rVV10": 2.33, "HSE06-D3(BJ)": 2.35, "rev-vdW-DF2": 2.25, "RPBE": 2.1}, {"member": "none", "note": "Its own record lists a doubt. In one of its states a bare dimer is flat, and the methods disagree on what that costs.", "r²SCAN+rVV10": 2.13, "HSE06-D3(BJ)": 2.1, "rev-vdW-DF2": 1.86, "RPBE": 1.74}], "agreement": {"margin": 0.03, "all methods but RPBE": {"on_each_member's_sign": {"agree": 2, "disagree": 0}, "on_each_pair's_order": {"agree": 1, "disagree": 0}}, "all methods": {"on_each_member's_sign": {"agree": 2, "disagree": 0}, "on_each_pair's_order": {"agree": 1, "disagree": 0}}, "HSE06-D3(BJ) against r²SCAN+rVV10": {"on_each_member's_sign": {"agree": 2, "disagree": 0}, "on_each_pair's_order": {"agree": 1, "disagree": 0}, "mean_difference": -0.005, "mean_absolute_difference_as_percent_of_the_mean_size": 1.1, "mean_absolute_difference_in_changes_between_members_as_percent_of_their_mean_size": 25.0}, "rev-vdW-DF2 against r²SCAN+rVV10": {"on_each_member's_sign": {"agree": 2, "disagree": 0}, "on_each_pair's_order": {"agree": 1, "disagree": 0}, "mean_difference": -0.175, "mean_absolute_difference_as_percent_of_the_mean_size": 7.8, "mean_absolute_difference_in_changes_between_members_as_percent_of_their_mean_size": 95.0}, "RPBE against r²SCAN+rVV10": {"on_each_member's_sign": {"agree": 2, "disagree": 0}, "on_each_pair's_order": {"agree": 1, "disagree": 0}, "mean_difference": -0.31, "mean_absolute_difference_as_percent_of_the_mean_size": 13.9, "mean_absolute_difference_in_changes_between_members_as_percent_of_their_mean_size": 80.0}}}]}